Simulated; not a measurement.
{"formula": "TeSeO4", "space_group": "Cc", "property": "vacancy", "of": {"defect": "O vacancy", "site": ["O", "4a", 0.3146, 0.1068, 0.3123], "charge": 0}, "method": {"name": "r²SCAN supercell, relaxed in a fixed cell", "program": "dft", "known_error": "In 25 pure metals the vacancy's energy was 0.3 eV from the measured one on average and up to 1.1 eV off, and O's in twelve oxides 0.8 eV and up to 1.9; no alloy or metallic compound was checked, and of magnetic compounds only two oxides, whose O vacancies were 0.3 and 0.9 eV too high."}, "notes": ["It is in a supercell of 84 atoms that repeats every 11.2 Å.", "In the compound the chemical potential of O is at most its element's, and wherever it is lower, the vacancy costs less by as much.", "Only the neutral defect was calculated, though in a crystal with a gap a charged one may cost less.", "An element's sites are numbered in the order in which the structure lists them.", "The values leave out spin–orbit coupling.", "The remaining notes are on the crystal's structure and ground state.", "The gap in r²SCAN is typically 20 to 30% too narrow, by our tests.", "With spin–orbit coupling a gap in r²SCAN is usually too narrow, so it needn't be nearer the real one than the gap without."], "structure": {"cell": {"a": 8.078, "b": 12.558, "c": 4.462, "beta": 123.4}, "sites": [["Te", "4a", 0, 0.1107, 0], ["Se", "4a", 0.0014, 0.3777, 0.2583], ["O", "4a", 0.1881, 0.3902, 0.1809], ["O", "4a", 0.3146, 0.1068, 0.3123], ["O", "4a", 0.498, 0.4528, 0.885], ["O", "4a", 0.4988, 0.2544, 0.8238]], "relaxed_in": "r²SCAN", "starting_structure": "a measured one from the Crystallography Open Database"}, "values": {"formation_energy_with_its_atom_put_in_its_element_eV": 2.22, "the_same_with_no_atom_moved_eV": 2.62, "element_as": "O₂ molecules", "change_of_net_moment_muB": 0.0}, "ground_state": {"method": "r²SCAN", "program": "dft", "energy_above_hull_meV_per_atom": 0, "magnetic_order": "none"}, "notes_on_the_results": {"notes": ["Of the sites that DFT relaxed, the cheapest is O2.", "Relaxing moves the nearest atom, Se, by 0.07 Å inwards.", "The crystal's gap in r²SCAN is 3.41 eV, and the vacancy leaves 2.0 electrons in it, about 1.1 eV above the valence band. Its empty levels lie down to about 0.1 eV under the conduction band.", "A learned potential (PET-OMat) gave DFT its first guesses, and found no other low minimum by pushing the atoms around this vacancy. From the undistorted crystal, DFT reached the same energy. Also relaxed: another O2, at the same energy (its largest move is O's 0.35 Å and its highest filled level lies about 1.1 eV above the valence band); O1, 0.01 eV higher (its largest move is O's 0.31 Å and its highest filled level lies about 1.1 eV above the valence band); another O1, 0.01 eV higher (its largest move is O's 0.31 Å and its highest filled level lies about 1.1 eV above the valence band); O4, 0.06 eV higher; another O4, 0.06 eV higher; O3, 0.52 eV higher; another O3, 0.52 eV higher.", "The remaining notes are on the crystal's structure and ground state.", "The crystal's structure is within 0.1 Å of space group Ima2.", "The crystal's relaxation began in space group P1 with 12 atoms in the primitive cell, and ended within 0.03 Å of the higher symmetry of space group Cc."]}, "run_times": {"this_property": ["The learned potential PET-OMat, relaxations of a supercell with a vacancy (83 atoms, 8 defect positions): 4.4 min on 16 vCPUs (AMD EPYC).", "r²SCAN relaxation in a fixed cell, 17 runs (8 k-points): from 65 s (84 atoms, 7 steps) to 2.2 min (83 atoms, 11 steps) on 16 vCPUs (AMD EPYC), summing to 25 min.", "r²SCAN single point, 47 runs: from 26 s (83 atoms, 8 k-points) to 2.0 min (83 atoms, 8 k-points, spin-polarised) on 16 vCPUs, summing to 41 min.", "r²SCAN single point, 2 runs (12 atoms): 8 s (56 k-points) and 15 s (84 k-points) on 4 vCPUs (AMD EPYC).", "Together these used 19 vCPU-hours.", "Its runs, timed or not, include those on the perfect crystal, but not any shared ones behind its element's energy."]}}